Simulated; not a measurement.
{"step": "cyclo[CH(SiI)CHCHCHCH]* → cyclo[CH(Si)CHCHCHCH]* + I*", "face": "Ti₅Si₃(0001)", "about": "Part of a network of reactions for the thermal atomic layer deposition of Ti5Si3 on itself. The slab was cut from the crystal at rev-vdW-DF2's lattice (a = 7.444, c = 5.105 Å), and is 7.7 Å thick, with its lowest 53% of atoms held and Si and Ti outermost. In rev-vdW-DF2 it had the lowest surface energy of 13 endings of 3 low-index faces that aren't polar, each in its smallest cell, at chemical potentials midway between those of the film's equilibria with its two neighbouring solids. It's a magnet in rev-vdW-DF2, with up to 0.3 μB on an atom, and the learned potentials that proposed its structures take no spin. In rev-vdW-DF2's tests of this slab with Cl, CO and an adatom, a finer k-mesh than the energies' moved an energy of adsorption by up to 0.005 eV (0.2%), and more held layers by 0.08 eV (3.8%), where the percentages are of those energies' mean size. The moments lie in the slab's held underside, and the calculated crystal has none. They vary by a few μB a cell with the method and the k-mesh, at little cost in energy. r²SCAN+rVV10 would make the clean slab a stronger magnet, and 10 meV an atom lower than without spin, but that state isn't used.", "method": "Plane-wave PAW DFT in our DFT code. rev-vdW-DF2 made the structures and vibrations, from starts that learned potentials proposed, and r²SCAN+rVV10, optB88-vdW and RPBE are single points on those structures. optB88-vdW is close kin to rev-vdW-DF2, so their agreement shows little, and RPBE has no dispersion, so it binds large fragments too weakly. A star marks what is adsorbed. Each fragment is alone in its cell on a clean face, where a film that grows is crowded and rough. Energies are electronic, with no zero-point energy unless they say so. The slab is Ti54Si36, with its lowest 48 atoms held, in a cell of 1.44 nm² by 25 Å, with a dipole correction. Its k-mesh is 2×2 shifted for structures and 3×3 shifted for energies, which are extrapolated from a Gaussian smearing of 0.2 eV. Each energy had a search for lower electronic states. rev-vdW-DF2's also tested for a magnet, and the other methods have spin only where it found one. Wavenumbers are with the slab held still, so by the reduced mass the stretch of a bond to one of its atoms is too low, by up to about half where that atom is much the lighter. Reactants and products are each at their lowest found, and apart, from runs that aren't among those timed here. Atoms count as bonded within 1.22 times the sum of their covalent radii plus 0.1 Å, and hollows of different stacking aren't told apart.", "search": "The learned potential PET-MAD began 18 scans and 40 guesses with the bonds half made, and refined the lowest, which it also tried at 24 other places. Another learned potential climbed from 32 copies of the lowest tops. DFT tried 3 of the lowest paths, and a lower one may exist. Moves between sites and conformers are taken to be faster than the step. One calculator jumped between all these structures, which is the likely cause of any warning on its trajectory's energy.", "known_errors": ["Against 15 barriers of small molecules on Ru, Rh, Ir and NiAl, derived from measurements (three are those of functionals that match molecular beams, one of them RPBE), the mean absolute error was 0.41 eV (46% of the mean size) in rev-vdW-DF2, 0.50 (55%) in r²SCAN+rVV10, 0.35 (39%) in optB88-vdW and 0.16 (18%) in RPBE. On average rev-vdW-DF2 put the 7 from the gas 0.56 eV (77%) too low, the 5 splittings on the surface 0.29 eV (31%) too low and the 3 recombinations 0.28 eV (22%) too high. In rev-vdW-DF2, 29 differences between them of over 0.2 eV (0.87 on average) were 58% off, and 86% had the right sign. So rev-vdW-DF2 missed our pass mark (0.2 eV and 25%, with differences under 50% off and 85% right in sign). RPBE met it. Trends between faces are barely tested. No measured case had a halogen, a precursor or a large ligand, or was on Mo or a silicide.", "A random 162 steps were searched again on PET-MAD alone, about three times as hard and from another seed. In rev-vdW-DF2 its top was over 0.1 eV lower (about 14% of a typical barrier) in 24, and that much higher in 11. Only 10 of the lower ones were converged saddles that lead to the products, and those were at most 0.5 eV lower.", "As a test of the program alone, VASP made r²SCAN+rVV10 single points on the same structures for 1099 steps of smaller fragments without spin. Its barriers differed from our DFT code's by a mean 0.004 eV (0.6% of their mean size), and by at most 0.03."], "outcome": "On the lowest proposed path DFT found no saddle, and its start relaxed straight to the products. The top is no stationary point: DFT relaxed it with its reacting coordinates held where PET-MAD's path was highest, and with springs on any other bond within the adsorbate that was about to part.", "top_above_the_reactants_eV": {"rev-vdW-DF2": -0.08, "r²SCAN+rVV10": -0.07, "optB88-vdW": -0.17, "RPBE": -0.15, "range": "0.10 eV, 85% of their mean size (0.10 eV without RPBE)"}, "reaction_energy_eV": {"rev-vdW-DF2": -1.12, "r²SCAN+rVV10": -1.18, "optB88-vdW": -1.18, "RPBE": -1.05, "range": "0.13 eV, 11% of their mean size (0.06 eV without RPBE)", "signs": "agree"}, "rates": {"about": "By transition-state theory, at kT/h over the highest in free energy of the top and the two sides, with no tunnelling, diffusion or count of equivalent paths. Where two fragments meet, a constant is per site, and is to be multiplied by both coverages. The adsorbate's atoms vibrate harmonically on a rigid slab, with imaginary modes and those under 50 cm⁻¹ raised to that, which understates the entropy of what is loosely bound.", "°C": [200, 300, 400], "forward": "In every method its free energy only falls, so it's at the theory's ceiling of kT/h, about 1e13 per s.", "backward": {"rev-vdW-DF2_zero_point_change_to_the_top_eV": -0.01, "rev-vdW-DF2_prefactor_over_the_top_at_300_°C_per_s": "3.7e+12", "log10_rate_constant_per_s": {"rev-vdW-DF2": [1.0, 3.1, 4.6], "r²SCAN+rVV10": [0.3, 2.6, 4.2], "optB88-vdW": [0.4, 2.6, 4.2], "RPBE": [1.7, 3.7, 5.1], "range": [1.4, 1.1, 0.9], "range_without_RPBE": [0.7, 0.5, 0.4]}}}, "in_rev-vdW-DF2": {"apart": {"cyclo[CH(SiI)CHCHCHCH]*": "I to 1 Ti; Si to 2 Si and 3 Ti; C to 1 Ti (×2); C to 3 Ti; C to 1 Si and 1 Ti", "I*": "I to 3 Ti", "cyclo[CH(Si)CHCHCHCH]*": "Si to 1 Si and 3 Ti; C to 1 Ti (×2); C to 3 Ti; H to 1 Ti"}, "along_the_path": {"top": {"eV_against_the_top_on_the_structures_mesh": 0.0, "parting_I1–Si2_Å": 3.18, "bonded": "I to 1 Ti; Si to 2 Si and 2 Ti; C to 1 Ti (×2); C to 3 Ti"}, "after": {"eV_against_the_top_on_the_structures_mesh": -1.05, "parting_I1–Si2_Å": 5.22, "bonded": "I to 3 Ti; Si to 2 Si and 2 Ti; C to 1 Ti (×2); C to 3 Ti; H to 1 Ti"}}, "at_the_top": {"bonds_to_the_slab_Å": {"I1–Ti(s)": [2.75], "Si2–Si(s)": [2.41, 2.85], "Si2–Ti(s)": [2.63, 2.64], "C5–Ti(s)": [2.13], "C7–Ti(s)": [2.4, 2.48, 2.49], "C9–Ti(s)": [2.29]}, "own_bonds_Å": {"Si2–C3": 2.09, "C3–C5": 1.5, "C5–C7": 1.5, "C7–C9": 1.5, "C3–C11": 1.48, "C9–C11": 1.38}, "bader_charge_e": -1.43, "bader_charges_e": {"I1": -0.5, "Si2": 0.26, "C3": -0.41, "C5": -0.27, "C7": -0.43, "C9": -0.21, "C11": -0.03}, "work_function_eV": {"clean": 4.54, "with_it": 4.4}, "d_band_centre_of_the_bonded_atoms_when_clean_eV": 0.99, "moment_of_the_cell_μB": {"clean": 2.07, "with_it": 1.19}, "largest_move_of_a_slab_atom_Å": 0.38, "wavenumbers_cm-1": "16 34 106 116 122 143 178 207 235 279 292 354 494 575 648 683 718 775 836 866 880 907 971 998 1030 1059 1117 1204 1221 1303 1440 2684 2954 3027 3055 3103", "structure_Å": "I1 0.00 0.00 2.76; Si2 2.06 -1.94 1.31; C3 3.70 -1.57 2.55; H4 3.20 -1.31 3.50; C5 4.63 -0.55 1.98; H6 4.64 0.45 2.42; C7 5.92 -1.21 1.62; H8 6.85 -0.65 1.92; C9 5.80 -2.58 2.20; H10 6.64 -3.27 2.37; C11 4.51 -2.81 2.63; H12 4.14 -3.76 3.02; Ti(s) -0.41 0.46 0.09; Ti(s) 1.74 -1.25 -1.21; Ti(s) 1.26 -4.06 -0.04; Si(s) -0.42 -2.17 -0.09; Si(s) 3.54 -2.84 -0.36; Ti(s) 4.51 -0.42 -0.14; Ti(s) 6.02 -3.07 -0.02; Ti(s) 7.52 -0.43 -0.13"}}, "notes": ["Another path has a saddle in rev-vdW-DF2, at +0.10 eV from this top.", "In rev-vdW-DF2, r²SCAN+rVV10, optB88-vdW, RPBE the top lies below the reactants or the products, so the barrier is only the rise to the higher of those."], "doubts": ["Some of these results are doubtful; see the notes after them."], "notes_on_the_results": {"doubts": ["cyclo[CH(SiI)CHCHCHCH]* has no spin in r²SCAN+rVV10, which would make the slab a stronger magnet. Its energy includes rev-vdW-DF2's change with spin less the clean slab's, of -0.04 eV.", "cyclo[CH(SiI)CHCHCHCH]* had the program's warning on its electronic state: changed order, unconfirmed state.", "I* has no spin in r²SCAN+rVV10, which would make the slab a stronger magnet. Its energy includes rev-vdW-DF2's change with spin less the clean slab's, of -0.03 eV.", "I* had the program's warning on its electronic state: unconfirmed state.", "cyclo[CH(Si)CHCHCHCH]* has no spin in r²SCAN+rVV10, which would make the slab a stronger magnet. Its energy includes rev-vdW-DF2's change with spin less the clean slab's, of -0.02 eV.", "cyclo[CH(Si)CHCHCHCH]* had the program's warning on its electronic state: unconfirmed state.", "The top has no spin in r²SCAN+rVV10, which would make the slab a stronger magnet. Its energy includes rev-vdW-DF2's change with spin less the clean slab's, of -0.02 eV.", "The top had the program's warning on its electronic state: changed order, unconfirmed state."]}, "run_times": ["a search for a fragment's poses with the learned potential PET-MAD (102 atoms): 1,190 s on 16 vCPUs (AMD EPYC).", "a search for a step's saddles with the learned potential PET-MAD (102 atoms): 1,857 s on 16 vCPUs (AMD EPYC).", "rev-vdW-DF2 search for a saddle and its ends in our DFT code, with the learned potential PET-MAD choosing the steps, 2 runs (102 atoms): 763 to 8,487 s each on 16 vCPUs (AMD EPYC, Intel Xeon).", "rev-vdW-DF2 relaxation of a slab in our DFT code (90 atoms): 360 s on 16 vCPUs (AMD EPYC).", "rev-vdW-DF2 single point on a slab in our DFT code, with a search for lower electronic states, 4 runs (90 to 102 atoms): 38 to 9,352 s each on 16 vCPUs (AMD EPYC, Intel Xeon).", "r²SCAN+rVV10 single point on a slab in our DFT code, with a search for lower electronic states, 2 runs (90 to 102 atoms): 334 to 380 s each on 16 vCPUs (AMD EPYC, Intel Xeon).", "optB88-vdW single point on a slab in our DFT code, with a search for lower electronic states (90 atoms): 889 s on 16 vCPUs (AMD EPYC).", "RPBE single point on a slab in our DFT code, with a search for lower electronic states (90 atoms): 1,175 s on 16 vCPUs (AMD EPYC).", "searches for saddles and their ends with a learned potential, and not DFT (102 atoms): 35 s on one shared H100.", "rev-vdW-DF2 single point on a slab in our DFT code, with a search for lower electronic states (102 atoms): 810 s on 32 vCPUs (AMD EPYC).", "optB88-vdW single point on a slab in our DFT code, with a search for lower electronic states (102 atoms): 499 s on 32 vCPUs (AMD EPYC).", "RPBE single point on a slab in our DFT code, with a search for lower electronic states (102 atoms): 1,911 s on 32 vCPUs (Intel Xeon).", "rev-vdW-DF2 force constants of an adsorbate by finite differences in our DFT code, 2 runs (102 atoms): 1,252 to 5,196 s each on 16 vCPUs (AMD EPYC, Intel Xeon)."]}